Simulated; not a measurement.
{"formula": "Zr2MnRh", "space_group": "P4/mmm", "property": "magnetic moments under pressure", "method": {"name": "r²SCAN, from cells of slightly less and more volume with the shape and atoms relaxed, at 0 K", "program": "dft", "known_error": "In our tests of r²SCAN on three strongly magnetic metals, the net moment's fall with pressure was within 12% of the measured one in two of them, but three times too small in YFe₂, and in 29 crystals whose d ln m/d ln V was 1 or more, another meta-GGA found no magnetic order in half, and typically differed by a factor of two in the rest."}, "notes": ["The remaining notes are on the crystal's structure and ground state.", "r²SCAN can give a metal moments that are too large, or that the real one lacks, and can choose the wrong order."], "values": {"log_moment_slope_with_log_volume": 1.35, "hydrostatic_bulk_modulus_GPa": 115}, "structure": {"cell": {"a": 3.252, "c": 6.781}, "sites": [["Zr", "2g", 0, 0, 0.2541], ["Mn", "1c", 0.5, 0.5, 0], ["Rh", "1d", 0.5, 0.5, 0.5]], "relaxed_in": "r²SCAN", "starting_structure": "a calculated one from the Alexandria database"}, "ground_state": {"method": "r²SCAN", "program": "dft", "energy_above_hull_meV_per_atom": 61, "magnetic_order": "ferromagnetic"}, "notes_on_the_results": {"notes": ["With 2% less and more volume (steps of 0.02 in ln V), and the shape and atoms relaxed, in the same magnetic order, the pressure changes by +2.38 and −2.22 GPa, which is a bulk modulus of 115 GPa. Each 1% of volume changes a by 0.31% and c by 0.39%.", "The integral of the spin density's size, which is 1.22 μB per atom, changes by −2.82% when squeezed and by +2.56% when stretched, so d ln m/d ln V is 1.35. The net moment changes by −0.084 and +0.077 μB per formula unit."]}, "run_times": {"this_property": ["r²SCAN relaxation in a fixed cell, 7 runs (4 atoms, 2,800 k-points, spin-polarised): from 13 s (2 steps) to 20 s (3 steps) on 16 vCPUs (AMD EPYC), summing to 1.9 min."]}}